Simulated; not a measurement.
{"formula": "BaS2", "space_group": "C2/c", "property": "infrared spectrum", "method": {"name": "r²SCAN+rVV10, from the harmonic vibrations at Γ and the Born charges, with the response to a field in r²SCAN", "program": "dft", "known_error": "In our tests of r²SCAN on 200 measured infrared and Raman lines of 41 crystals, half of the frequencies were within 1.6% and nine in ten within 7%, soft ones worst, but no intensity was compared with a measurement."}, "notes": ["By symmetry, the optical modes are 4Ag + 5Bg, seen in Raman spectra alone; and 3Au + 3Bu, seen in infrared spectra alone.", "The lines are at their harmonic, transverse frequencies. Stability away from Γ wasn't calculated. Intensities are areas, averaged over directions and for a mole of the formula as it's written. A relative one has the largest as 100, and is null where symmetry forbids the line. Brackets give the direction of the field that is absorbed. Only the main shares of the kinetic energy are given. A line with no motion named may still stretch bonds.", "The remaining notes are on the crystal's structure and ground state.", "The gap in r²SCAN+rVV10 is typically 20 to 30% too narrow, by our tests."], "caution": "Some of these results are doubtful; see the notes after them.", "values": {"infrared_active_lines": 6, "strongest_line_cm-1": 165, "its_intensity_km_per_mol": 143, "total_intensity_km_per_mol": 469, "highest_polar_longitudinal_frequency_cm-1": 223, "lines": [{"frequency_cm-1": 69, "symmetry": "Bg", "relative_intensity": null, "raman_active": true, "kinetic_energy": "Ba 91%"}, {"frequency_cm-1": 83, "symmetry": "Ag", "relative_intensity": null, "raman_active": true, "kinetic_energy": "Ba 99%"}, {"frequency_cm-1": 86, "symmetry": "Au (∥ b)", "relative_intensity": 24, "raman_active": false, "kinetic_energy": "S 90%", "motion": "shifts S₂ groups"}, {"frequency_cm-1": 109, "symmetry": "Bu (⊥ b)", "relative_intensity": 29, "raman_active": false, "kinetic_energy": "S 86%", "motion": "shifts S₂ groups"}, {"frequency_cm-1": 133, "symmetry": "Bg", "relative_intensity": null, "raman_active": true, "kinetic_energy": "Ba 95%"}, {"frequency_cm-1": 153, "symmetry": "Bu (⊥ b)", "relative_intensity": 92, "raman_active": false, "kinetic_energy": "S 73%, Ba 27%", "motion": "shifts S₂ groups"}, {"frequency_cm-1": 165, "symmetry": "Bu (⊥ b)", "relative_intensity": 100, "raman_active": false, "kinetic_energy": "S 77%, Ba 23%", "motion": "shifts S₂ groups"}, {"frequency_cm-1": 166, "symmetry": "Au (∥ b)", "relative_intensity": 73, "raman_active": false, "kinetic_energy": "S 80%, Ba 20%", "motion": "shifts S₂ groups"}, {"frequency_cm-1": 168, "symmetry": "Bg", "relative_intensity": null, "raman_active": true, "kinetic_energy": "S 96%", "motion": "turns S₂ groups"}, {"frequency_cm-1": 174, "symmetry": "Ag", "relative_intensity": null, "raman_active": true, "kinetic_energy": "S 100%", "motion": "turns S₂ groups"}, {"frequency_cm-1": 180, "symmetry": "Bg", "relative_intensity": null, "raman_active": true, "kinetic_energy": "S 91%", "motion": "turns S₂ groups"}, {"frequency_cm-1": 182, "symmetry": "Au (∥ b)", "relative_intensity": 11, "raman_active": false, "kinetic_energy": "S 98%", "motion": "shifts S₂ groups"}, {"frequency_cm-1": 188, "symmetry": "Ag", "relative_intensity": null, "raman_active": true, "kinetic_energy": "S 100%", "motion": "turns S₂ groups"}, {"frequency_cm-1": 470, "symmetry": "Bg", "relative_intensity": null, "raman_active": true, "kinetic_energy": "S 100%", "motion": "stretches S–S"}, {"frequency_cm-1": 471, "symmetry": "Ag", "relative_intensity": null, "raman_active": true, "kinetic_energy": "S 100%", "motion": "stretches S–S"}]}, "structure": {"cell": {"a": 9.302, "b": 4.739, "c": 9.03, "beta": 118.32}, "sites": [["Ba", "4e", 0, 0.1437, 0.25], ["S", "8f", 0.1612, 0.353, 0.0221]], "relaxed_in": "r²SCAN+rVV10", "starting_structure": "a measured one from the Crystallography Open Database"}, "ground_state": {"method": "r²SCAN+rVV10", "program": "dft", "energy_above_hull_meV_per_atom": 6, "magnetic_order": "none"}, "notes_on_the_results": {"notes": ["The second strongest line, at 153 cm⁻¹, is 92% as strong as the strongest, so a small error could make them change places.", "The Born charges, as means over directions and each element's atoms, are 2.63 for Ba and −1.31 for S.", "The remaining notes are on the crystal's structure and ground state.", "Learned potentials relaxed some other structures of this formula and put them higher, and DFT didn't calculate them, so one may still be lower."]}, "run_times": {"this_property": ["r²SCAN+rVV10 finite-difference Γ-point phonons with their ground state (6 atoms, 98 k-points): 25 s on 16 vCPUs (AMD EPYC).", "r²SCAN DFPT permittivity and Born charges with their ground state (6 atoms, 98 k-points, 98-point k-mesh for the density and further k-points of its own for the field's response): 14 s on 16 vCPUs (AMD EPYC).", "Together these used 10 vCPU-minutes."]}}